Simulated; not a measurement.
{"formula": "Ti0.625Zr0.375O2", "space_group": "Pbca", "property": "random alloy", "of": {"alloy": "Ti1-xZrxO2", "x": 0.375}, "method": {"name": "r²SCAN on a special quasirandom cell of 120 atoms, at 0 K and without the entropy of mixing; the gap is HSE06's without spin–orbit coupling, self-consistent on one k-point, plus what a dense mesh adds in the end members, and with degenerate band edges averaged", "program": "The DFT code, and icet 4.0 for the arrangement", "known_error": "In our tests on 35 oxides of early transition metals to which it gave over 4 eV, HSE06's gap was always wider than the measured one, mostly an edge of absorption, by 1.0 eV on average; in 15 alloys, mostly of tetrahedral semiconductors, its bowing was 0.2 eV off on average."}, "notes": ["A point with no name holds a band edge of an end member, and in the alloy may lie on a valley's slope.", "The distances are means over each shared site's 6 nearest atoms.", "The formation energy is relative to ω-Ti (lower in r²SCAN than its usual form), ω-Zr (lower in r²SCAN than its usual form) and O₂ molecules.", "The TiO₂ on the hull lies 14 meV per atom below its usual form, which is in space group P4_2/mnm (COD 9001681).", "Coordinates of k are in the reciprocal axes of the conventional cell."], "values": {"band_gap_eV": 4.2, "band_gap_with_spin_orbit_eV": 4.2, "gap_type": "direct", "valence_top_at": "Γ", "conduction_bottom_at": "Γ", "gaps_to_the_conduction_edge_at_other_points_eV": {"near k = (0.32, 0.04, 0)": 4.36}, "bowing_at_this_x_eV": 1.1, "end_members_gaps_in_this_structure_eV": {"TiO2": 3.87, "ZrO2": 5.44}, "mixing_energy_meV_per_atom": 22.6, "interaction_parameter_eV_per_shared_site": 0.289, "formation_energy_eV_per_atom": -3.434, "density_g_per_cm3": 4.56, "volume_Å3_per_atom": 11.68, "volume_above_vegards_law_percent": 0.1, "mean_nearest_neighbour_distances_Å": {"Ti–O": 1.98, "Zr–O": 2.09}}, "structure": {"cell": {"a": 5.288, "b": 9.51, "c": 5.574}, "sites": [[{"Ti": 0.625, "Zr": 0.375}, "8c", 0.1417, 0.1297, 0.091], ["O", "8c", 0.0322, 0.7319, 0.1175], ["O", "8c", 0.1781, 0.5124, 0.3493]], "relaxed_in": "r²SCAN", "starting_structure": "one between the relaxed TiO2 and ZrO2, both begun in the structure of TiO2, which is a measured one from the Crystallography Open Database"}, "ground_state": {"method": "r²SCAN", "program": "dft", "energy_above_hull_meV_per_atom": 48}, "notes_on_the_results": {"notes": ["Among measured and predicted phases the hull is of TiO2 (I4_1/amd) and ZrO2 (P2_1/c), and lies 25 meV per atom below the end members in this structure, from which the mixing energy is taken.", "The structure is the supercell's average, in TiO2's symmetry, and the atoms lie up to 0.23 Å from its sites. A learned potential took the relaxation's first steps, and DFT finished it."]}, "run_times": {"this_property": ["r²SCAN single point, 2 runs (24 atoms): 13 s (150 k-points) and 14 s (36 k-points, spin-polarised) on 4 vCPUs (AMD EPYC).", "r²SCAN relaxation (24 atoms, 36 k-points, 6 steps): 9 s on 16 vCPUs (AMD EPYC).", "r²SCAN single point with band energies (24 atoms, 36 k-points, bands at 70 k-points): 9 s on 16 vCPUs (AMD EPYC).", "r²SCAN single point with band energies (24 atoms, 36 k-points, bands at 4 k-points): 7 s on 4 vCPUs (AMD EPYC).", "The learned potential PET-MAD, first guess at the structure, which DFT may not use (24 atoms): 14 s on 4 vCPUs (AMD EPYC).", "r²SCAN single point, 4 runs (24 atoms): from 15 s (40 k-points) to 23 s (36 k-points, spin-polarised) on 4 vCPUs (AMD EPYC), summing to 71 s.", "r²SCAN relaxation, 2 runs: 8 s (24 atoms, 36 k-points, 5 steps) and 1.8 min (120 atoms, 2×2×2 k-mesh, 6 steps) on 16 vCPUs (AMD EPYC).", "r²SCAN single point with band energies, 2 runs: 11 s (24 atoms, 36 k-points, bands at 66 k-points) and 23 s (120 atoms, 1 k-point, bands at 3 k-points) on 16 vCPUs (AMD EPYC).", "r²SCAN single point with band energies, 3 runs (24 atoms): from 7 s (5 k-points, bands at 2 k-points) to 13 s (36 k-points, bands at 4 k-points) on 4 vCPUs (AMD EPYC), summing to 27 s.", "The learned potential PET-MAD, relaxations of the shaken end members, with the choice of their supercell (120 atoms): 62 s on 4 vCPUs (AMD EPYC).", "HSE06 single point with band energies, 4 runs (24 atoms, bands at 2 k-points): from 16 s (18 k-points) to 33 s (54 k-points) on 16 vCPUs (AMD EPYC), summing to 99 s.", "icet and the learned potential PET-MAD, search for a special quasirandom structure, and its relaxation to start DFT from (120 atoms): 1.9 min on 4 vCPUs (AMD EPYC).", "r²SCAN+SOC single point with band energies, 2 runs (24 atoms, 5 k-points, bands at 2 k-points): 16 to 18 s each on 4 vCPUs (AMD EPYC).", "HSE06 single point with unfolded bands (120 atoms, 1 k-point, bands at 2 k-points): 22 min on 16 vCPUs (AMD EPYC).", "Together these used 7.5 vCPU-hours.", "Its runs, timed or not, include those on its pure end members."]}}